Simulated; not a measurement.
{"title": "A matched pair for the selective deposition of Ru: RuO₄, with no inhibitor, on Ru(0001) and on hydroxylated cristobalite", "precursor": "RuO₄ [ruthenium tetroxide]", "co-reactant": "H₂ [hydrogen]", "series": ["Selective deposition: each precursor, with no inhibitor, on two surfaces. The first is bare Ru(0001), and the second is α-cristobalite SiO₂(101) with 4.9 single silanols per nm²", "Selective deposition: RuO₄ [ruthenium tetroxide], with no inhibitor, on two surfaces. The first is bare Ru(0001), and the second is each member in turn"], "method": "Plane-wave PAW DFT, on periodic slabs. Learned potentials quenched any glass and proposed the poses and paths, and r²SCAN+rVV10 refined the lowest, so it gives the structures, bond lengths and charges. The other functionals' energies are single points on those structures, with hybrids only where the slab has a gap. A lower pose or path may exist, and only a few sorts of first reaction were searched.", "known_errors": "Such calculations failed our test of whether they predict a measured selectivity. A kinetic rule, which we fixed beforehand, turned their energies into a call of growth on one surface, on the other, or with no selectivity. It was right for 22 of 50 published cases (44%), where always saying “no selectivity” is right for 25. Of the 25 selective cases it got 6 and had 3 backwards, and it called 9 of the other 25 selective. Where all the functionals agreed it was right for 19 of 38. On 24 further cases it got 11, as does that same guess. This tests the slabs, the energies and that rule together, and says nothing of any one energy's accuracy. The simpler comparisons of rates that are given here weren't tested themselves, and neither they nor the methods' agreement should be read as a forecast of whether or where a film grows. Each surface is one small, ideal patch, which is taken to stay as it is. A rate is that of the most reactive site that was found, however scarce, so a face with few such sites can seem as reactive as one with many. Steps, grain boundaries, dirt, later reactions, the precursor's decomposition in the gas and the growth of nuclei are left out, so a ratio of first steps' rates isn't a film's selectivity. This method's transition states missed our check against measurements: r²SCAN+rVV10 put 18 of 19, mostly of small molecules on silicon and metals, lower against the gas than experiments do, and was off by 0.38 eV on average (76% of their mean size, or 3.7 decades in a rate at 250 °C), and rev-vdW-DF2 by 0.30 eV (59%). A second check judged r²SCAN+rVV10's mean errors by pass marks that we fixed beforehand. Its measurements are mostly of small molecules, and its desorptions mostly of weakly bound ones, near 200 K. The 55 free-energy barriers to desorption from metals were 22% off, mostly too high, which passes, but is no better than guessing one value for all (rev-vdW-DF2 was 30% off, mostly too low, and misses). Without Au and Ag r²SCAN+rVV10's error is 32%, which would miss. The 31 on bare oxides and graphite were 18% off, which passes (rev-vdW-DF2 was 29% off, and misses). The 20 prefactors of desorption were 1.5 decades off, mostly too high, which only just passes, but is no better than guessing one value for all. The 16 free-energy barriers to a first reaction on metals were 26% off, mostly too low, which misses (rev-vdW-DF2 was 26% off, mostly too low, and misses). The 14 free-energy barriers to a layer's decomposition on metals were 51% off, mostly too high, which misses, and is no better than guessing one value for all (rev-vdW-DF2 was 50% off, and misses). The worst was four times too high, in a perfect layer that left its fragments no free site, and 3 more layers gave no value. The 10 chances that a precursor reacts at a collision were 4.2 decades off, too high in 8, which misses, and is no better than guessing one value for all (rev-vdW-DF2 was 4.0 decades off, too high in 8, and misses). About half of those references are our estimates from the dose that saturates a face, whereas the calculation is for its best site. The 12 chances that H₂ or CH₄ reacts at a collision with a metal were 1.6 decades off, too high in 12, which passes (rev-vdW-DF2 was 1.0 decades off, too high in 10, and passes). The 43 full layers' densities were 27% off, which misses. On metals the outcome was right for 42 of 43 molecules that react on heating, and 18 of 27 that leave whole, which misses. Another 5 of its slowest cases hadn't ended. No rate was checked for a precursor of Mo, Ru or Hf, on a native oxide, or for any precursor on a layer.", "definitions": "Energies are electronic ones, in eV, with no zero-point term. A binding energy, a top and a reaction energy count from the surface and the molecule apart, and are negative where they lie lower. A reaction's top is its highest saddle, or what stands in for one, and its products may lie higher still. Its barrier is that top above the whole molecule's bound state, as it's given. No barrier was searched between that state and the gas or a path's start, so the desorption barrier is taken as the binding's size. A reaction's values are those of the site where its path was followed, and its product may lie lower at another. A table of the fastest reaction's rates takes each method's own fastest at each temperature. A star marks what is bound to the surface, and ·H a molecule or ligand that has taken up a hydrogen.", "rates": {"about": "Rates are by transition-state theory, from each named method's energies on r²SCAN+rVV10's structures, with a value for each temperature. The spread is the range of the methods' logarithms. rev-vdW-DF2 and optB88-vdW are close kin, so their agreement shows little. Gases are ideal, with their translation, rigid rotation, symmetry number and spin. Calculated vibrations are r²SCAN+rVV10's harmonic ones, of the whole molecule and of the surface's light atoms that it engages. A small imaginary one counts as real, and any under 50 cm⁻¹ is raised to that. Every site is taken to cover 0.2 nm², to match the calculated one, to ignore its neighbours and to trap each molecule that strikes it while it's empty. Desorption follows from that by detailed balance. “At once” marks a constant over kT/h, about 10¹³ s⁻¹, where this theory fails and no spread is given. A reaction's rate is how fast an unreacted site is converted for good, if that were its only reaction. A product can fall back until its by-product leaves, or until a further step uses it up, which is assumed to take a second. Only the time that a site spends unreacted is counted, so a rate can exceed that step's. An H atom that splits off an arriving molecule on a metal is assumed not to return. The rate includes the wait for a molecule, so it can't exceed the collisions, and methods that all reach that limit may still differ on the barrier. Tunnelling, other conformers and a weakly bound molecule's free gliding are left out, so the spread isn't the whole error. These are single steps on an ideal face, and not rates of growth.", "celsius": [150, 250, 350], "pressures_Pa": {"precursor": 10, "co-reactant": 100}}, "surfaces": {"Ru(0001)": {"is": "bare Ru(0001)", "work_function_eV": {"r²SCAN+rVV10": 5.15}}, "hydroxylated cristobalite": {"is": "α-cristobalite SiO₂(101) with 4.9 single silanols per nm²", "slab's_band_edges_from_the_vacuum_eV": {"r²SCAN+rVV10": {"highest_filled": -8.31, "lowest_empty": -1.59}, "HSE06-D3(BJ)": {"highest_filled": -9.17, "lowest_empty": -1.4}}}}, "precursor_on_the_clean_surfaces": {"Ru(0001)": {"cell": "1.01 nm², 64 atoms before the gas, 3×3 k-points and 540 eV", "doubts": ["Some of these results are doubtful; see the notes after them."], "whole_molecule": {"held_by": "9 bonds between its O and the face's Ru and 1 bond between its Ru and the face's Ru", "shortest_distances_Å": {"its O to the face's Ru": 2.13, "its Ru to the face's Ru": 2.78}, "its_most_stretched_bond": "Ru–O, by 17%", "bader_charge_of_the_bound_molecule_e": -1.9, "binding_energy_eV": {"r²SCAN+rVV10": -4.76, "rev-vdW-DF2": -4.09, "optB88-vdW": -4.15, "spread": "0.67 eV (14%)"}, "vibrations": "calculated", "desorption": {"log10_prefactor_per_second_at_250_C": 16.8, "log10_rate_constant_per_second": {"r²SCAN+rVV10": [-39.2, -28.5, -21.2], "rev-vdW-DF2": [-31.1, -21.9, -15.7], "optB88-vdW": [-31.9, -22.5, -16.2], "spread": [8.1, 6.6, 5.5]}}}, "fastest_reaction_by_r²SCAN+rVV10_at_250_C": {"equation": "RuO₄ → RuO₃* + O*", "doubts": ["Some of these results are doubtful; see the notes after them."], "sort": "scission of its Ru–O bond", "lengths_at_its_top_Å": {"Ru–O, parting": 2.31}, "bader_charge_of_the_gas's_atoms_at_its_end_e": -2.4, "barrier_eV": "Its top lies below the bound state that is given.", "top_eV": {"r²SCAN+rVV10": -5.26, "rev-vdW-DF2": -4.54, "optB88-vdW": -4.56, "spread": "0.72 eV (14%)"}, "reaction_energy_eV": {"r²SCAN+rVV10": -5.64, "rev-vdW-DF2": -4.83, "optB88-vdW": -4.86, "spread": "0.81 eV (14%)"}, "vibrations": "calculated", "notes_on_the_results": {"doubts": ["One of its bonds parts where no saddle was located, so its saddle is that of another stage.", "Its reaction energy is that of a lower form of the product, to which no way was calculated."]}}, "log10_rate_of_the_fastest_reaction_per_site_per_second": {"r²SCAN+rVV10": [4.3, 4.3, 4.2], "rev-vdW-DF2": [4.3, 4.3, 4.2], "optB88-vdW": [4.3, 4.3, 4.2], "spread": [0.0, 0.0, 0.0]}, "notes_on_the_results": {"doubts": ["The search for poses also met a reacted state (RuO₄ → RuO₂* + O* + O*) at about -6.7 eV in r²SCAN+rVV10, below the bound molecule and every product on the surface that is given. No path to it is given, so the molecule may be held more firmly than these values and rates suggest.", "One of its paths starts from a minimum at about -5.3 eV in r²SCAN+rVV10, which lies below the bound molecule but wasn't counted as whole. A molecule that settles there is held more firmly, and may face higher barriers, than is given."]}}, "hydroxylated cristobalite": {"cell": "1.63 nm², 112 atoms before the gas, 1×1 k-points and 540 eV", "whole_molecule": {"held_by": "1 hydrogen bond between its O and the face's H", "shortest_distances_Å": {"its O to the face's H": 2.14}, "bader_charge_of_the_bound_molecule_e": -0.02, "binding_energy_eV": {"r²SCAN+rVV10": -0.45, "rev-vdW-DF2": -0.33, "optB88-vdW": -0.48, "HSE06-D3(BJ)": -0.47, "ωB97M-V": -0.42, "spread": "0.15 eV (33%)"}, "vibrations": "calculated", "desorption": {"log10_prefactor_per_second_at_250_C": 15.1, "log10_rate_constant_per_second": {"r²SCAN+rVV10": [11.1, 11.9, 12.4], "rev-vdW-DF2": [12.5, "at once", "at once"], "optB88-vdW": [10.7, 11.6, 12.1], "HSE06-D3(BJ)": [10.9, 11.7, 12.2], "ωB97M-V": [11.5, 12.2, 12.6], "spread": [1.8, null, null]}}}, "fastest_reaction_by_r²SCAN+rVV10_at_250_C": {"equation": "O–H* + RuO₄ → O–RuO₃(OH)*", "doubts": ["Some of these results are doubtful; see the notes after them."], "sort": "addition of the face's O–H to its oxo ligand", "lengths_at_its_top_Å": {"O–H, parting": 1.36, "H–O, forming": 1.1, "Ru–O, forming": 2.28}, "bader_charge_of_the_gas's_atoms_at_its_end_e": -0.13, "barrier_eV": {"r²SCAN+rVV10": 1.28, "rev-vdW-DF2": 1.22, "optB88-vdW": 1.26, "HSE06-D3(BJ)": 1.42, "ωB97M-V": 1.51, "spread": "0.29 eV (23%)"}, "top_eV": {"r²SCAN+rVV10": 0.83, "rev-vdW-DF2": 0.89, "optB88-vdW": 0.78, "HSE06-D3(BJ)": 0.95, "ωB97M-V": 1.1, "spread": "0.32 eV (39%)"}, "reaction_energy_eV": {"r²SCAN+rVV10": 0.5, "rev-vdW-DF2": 0.62, "optB88-vdW": 0.48, "HSE06-D3(BJ)": 0.62, "ωB97M-V": 0.68, "spread": "0.20 eV (40%)"}, "vibrations": "calculated", "log10_prefactor_per_second_at_250_C": 11.8, "notes_on_the_results": {"doubts": ["By r²SCAN+rVV10 at 250 °C its product mostly falls back, so its rate rests on the assumed further step, and would be higher if that is quicker."]}}, "log10_rate_of_the_fastest_reaction_per_site_per_second": {"r²SCAN+rVV10": [-19.3, -18.0, -17.1], "rev-vdW-DF2": [-20.6, -19.1, -18.0], "optB88-vdW": [-19.0, -17.7, -16.8], "HSE06-D3(BJ)": [-20.6, -19.1, -18.0], "ωB97M-V": [-21.4, -19.7, -18.5], "spread": [2.4, 2.0, 1.7]}}}, "co_reactant_on_the_clean_surface": {"Ru(0001)": {"cell": "1.01 nm², 64 atoms before the gas, 3×3 k-points and 510 eV", "doubts": ["Some of these results are doubtful; see the notes after them."], "whole_molecule": {"held_by": "2 bonds between its H and the face's Ru", "shortest_distances_Å": {"its H to the face's Ru": 1.7}, "its_most_stretched_bond": "H–H, by 28%", "bader_charge_of_the_bound_molecule_e": -0.07, "binding_energy_eV": {"r²SCAN+rVV10": -0.68, "rev-vdW-DF2": -0.51, "optB88-vdW": -0.43, "spread": "0.25 eV (37%)"}, "vibrations": "calculated", "desorption": {"log10_prefactor_per_second_at_250_C": 14.7, "log10_rate_constant_per_second": {"r²SCAN+rVV10": [7.1, 8.5, 9.5], "rev-vdW-DF2": [9.1, 10.2, 10.9], "optB88-vdW": [10.1, 11.0, 11.6], "spread": [3.0, 2.5, 2.1]}}}, "fastest_reaction_by_r²SCAN+rVV10_at_250_C": {"equation": "H₂ → H* + H*", "doubts": ["Some of these results are doubtful; see the notes after them."], "sort": "scission of its H–H bond", "lengths_at_its_top_Å": {"H–H, parting": 1.17}, "bader_charge_of_the_gas's_atoms_at_its_end_e": -0.56, "barrier_eV": {"r²SCAN+rVV10": 0.02, "rev-vdW-DF2": 0.03, "optB88-vdW": 0.04, "spread": "0.02 eV"}, "top_eV": {"r²SCAN+rVV10": -0.66, "rev-vdW-DF2": -0.48, "optB88-vdW": -0.38, "spread": "0.28 eV (42%)"}, "reaction_energy_eV": {"r²SCAN+rVV10": -1.38, "rev-vdW-DF2": -1.17, "optB88-vdW": -1.04, "spread": "0.34 eV (25%)"}, "vibrations": "calculated", "notes_on_the_results": {"doubts": ["By r²SCAN+rVV10 at 250 °C its H could return within a second, so its rate holds only if that H is carried off."]}}, "log10_rate_of_the_fastest_reaction_per_site_per_second": {"r²SCAN+rVV10": [6.3, 6.2, 6.2], "rev-vdW-DF2": [6.3, 6.2, 6.2], "optB88-vdW": [6.3, 6.2, 6.2], "spread": [0.0, 0.0, 0.0]}, "notes_on_the_results": {"doubts": ["The bound molecule has a bond far longer than in the gas (H–H, by 28%), so it's only loosely called whole."]}}}, "comparison": {"about": "These are calculated steps on ideal slabs, and no forecast of whether or where a film grows, even where the methods agree. A rule that we built on such steps called 22 of 50 published cases of selective deposition rightly (44%), where always saying “no selectivity” gets 25. What follows comes from the same states as the rates above. The precursor's uptake is how often an empty site gains it for at least a second. Where the bound molecule stays that long, every collision is assumed to count, less any that a calculated saddle before that state turns back. Otherwise it's the collisions times the chance of its likeliest reaction that leaves its central atom there. It has a range where a product can fall back or carry that atom off, or where the whole molecule, if it ignored its neighbours, would fill most sites but leaves within a second, as the further step that uses that state up takes a second or no time. Where r²SCAN+rVV10 has a by-product leave within that second, its calculated exit is the further step, and gives no range.", "log10_of_the_precursor's_uptake_on_Ru(0001)_over_that_on_hydroxylated cristobalite": {"r²SCAN+rVV10": ["13.3 to 23.6", "11.4 to 22.2", "10.1 to 21.3"], "rev-vdW-DF2": ["14.1 to 24.9", "12.1 to 23.3", "10.6 to 22.2"], "optB88-vdW": ["12.8 to 23.3", "11.0 to 22.0", "9.7 to 21.1"], "spread": [1.6, 1.3, 1.1]}, "at_250_C": "By r²SCAN+rVV10, on Ru(0001) the precursor binds by 4.8 eV and stays, and is assumed to be taken up at every collision, which is an upper limit, as any barrier on its way in is left out. On hydroxylated cristobalite the precursor is taken up by reacting (O–H* + RuO₄ → O–RuO₃(OH)*), at under 10^-10 s⁻¹, or at about 10^-7 s⁻¹ if that product, which can fall back, is used up at once. Its calculated uptake is at least tenfold faster on Ru(0001) by all 3 methods."}}